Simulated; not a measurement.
{"formula": "ZrV2B4", "space_group": "Immm", "property": "orbital make-up of the electronic states", "method": {"name": "r²SCAN, with Löwdin's projections of the states", "program": "our DFT code", "known_error": "In our tests on 61 crystals, our DFT code and VASP agreed within 0.05 eV on a centre and 1 point on a share nine times in ten, but another choice of orbitals often changes a share by 10 to 60% of itself, and typically moves a centre by 0.1 eV, or by 0.3 for an early metal's d and 0.7 for a metal's p."}, "notes": ["Our DFT code projects the states on free atoms' orbitals, made orthogonal by Löwdin's method, and our own script averages over energy, so counts and shares are approximate.", "A shell's centre is the mean energy of the middle 80% of its filled states, over all its element's atoms, and its marks are the means around their 10% and 90% points. Its count includes its share of the bonds, so a formally empty shell has one too.", "Energies are from the Fermi level, and states are counted down to −17 eV. A shell may have gaps between its marks, so its centre is a mean and needn't be a level. Weight in a distant band can pull a mark far out, and the centre too.", "Densities of states are of both spins, and are converged to about 5%, except beside narrow peaks and in dips. Those at the Fermi level are averaged over about 0.1 eV, so beside a steep edge they take in its tail.", "The rest of the states lies in shells that aren't named, such as most elements' outer s, or in no orbital, as between the atoms. Most metals' empty p shells aren't projected on, so their neighbours' counts and shares take in part of that weight."], "structure": {"cell": {"a": 3.066, "b": 3.239, "c": 13.562}, "sites": [["Zr", "2a", 0, 0, 0], ["V", "4j", 0.5, 0, 0.1894], ["B", "4i", 0, 0, 0.4276], ["B", "4j", 0.5, 0, 0.3584]], "relaxed_in": "r²SCAN", "starting_structure": "a calculated one from the Alexandria database"}, "values": {"filled_shells": {"Zr 4d": {"electrons_per_atom": 3.1, "centre_eV": -3.88, "lower_mark_eV": -9.4, "upper_mark_eV": -1.1}, "V 3d": {"electrons_per_atom": 3.8, "centre_eV": -2.29, "lower_mark_eV": -5.4, "upper_mark_eV": -0.6}, "B 2p": {"electrons_per_atom": 2.5, "centre_eV": -4.43, "lower_mark_eV": -8.8, "upper_mark_eV": -2.2}}, "states_at_the_fermi_level_per_eV_per_atom": 0.19, "mean_states_per_eV_per_atom_in_ranges_from_the_fermi_level": {"−1.5 to 0 eV": 0.31, "−0.3 to 0 eV": 0.23, "0 to 0.3 eV": 0.25, "0 to 1.5 eV": 0.51}, "shares_at_the_fermi_level_percent": {"V 3d": 74, "B 2p": 13, "Zr 4d": 10, "the rest": 2}, "states_at_the_fermi_level_per_eV_per_atom_of_its_element": {"Zr 4d": 0.14, "V 3d": 0.5, "B 2p": 0.044}}, "ground_state": {"method": "r²SCAN", "program": "our DFT code", "energy_above_hull_meV_per_atom": 124, "magnetic_order": "none"}, "notes_on_the_results": {"notes": ["Within 1.5 eV of the Fermi level the density of states, per eV and atom and averaged over about 0.1 eV, is highest (1.12) at the upper end of that range. Within 1.5 eV of the Fermi level it is lowest (0.19) at +0.05 eV."]}, "run_times": {"this_property": ["Our DFT code, r²SCAN single point with density of states (7 atoms, 12×12×12 k-mesh, 22×22×22 k-mesh for the density of states): 25 s on 16 vCPUs (Intel Xeon)."]}}